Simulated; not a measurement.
{"formula": "LaPt4B", "space_group": "P6/mmm", "property": "electric field gradients and quadrupole couplings", "method": {"name": "r²SCAN", "program": "dft", "known_error": "These runs use's own PAW data, which differ from the ground state's."}, "notes": ["The gradients are for atoms at rest. Vzz is the tensor's principal value of largest size. A coupling is the size of eQVzz/h, for the isotope's tabulated quadrupole moment Q (Stone, IAEA, INDC(NDS)-0833, 2021). A site's number counts its element's sites in the structure's order.", "Spin–orbit coupling is left out, which can move the gradients at and beside Pt. In our tests it moved some heavy elements' by next to nothing, and Bi's in Bi₂Se₃ by over half."], "caution": "Some of these results are doubtful; see the notes after them.", "structure": {"cell": {"a": 5.497, "c": 7.672}, "sites": [["La", "1a", 0, 0, 0], ["La", "1b", 0, 0, 0.5], ["Pt", "2c", "1/3", "2/3", 0], ["Pt", "6i", 0.5, 0, 0.3], ["B", "2d", "1/3", "2/3", 0.5]], "relaxed_in": "r²SCAN", "starting_structure": "a calculated one from the Materials Project"}, "values": {"sites": {"La1": {"Vzz_1e21_V_per_m2": 18.9, "asymmetry": 0.0, "isotope": "139La", "quadrupole_coupling_size_MHz": 94.4, "highest_NQR_line_MHz": 20.2}, "La2": {"Vzz_1e21_V_per_m2": 15.7, "asymmetry": 0.0, "isotope": "139La", "quadrupole_coupling_size_MHz": 78.1, "highest_NQR_line_MHz": 16.7}, "Pt1": {"Vzz_1e21_V_per_m2": -16.0, "asymmetry": 0.0, "Vzz_axis": "along c"}, "Pt2": {"Vzz_1e21_V_per_m2": -20.0, "asymmetry": 0.76, "Vzz_axis": "at right angles to c"}, "B": {"Vzz_1e21_V_per_m2": -0.32, "asymmetry": 0.0, "isotope": "11B", "quadrupole_coupling_size_MHz": 0.312, "highest_NQR_line_MHz": 0.156}}}, "ground_state": {"method": "r²SCAN", "program": "dft", "energy_above_hull_meV_per_atom": 3, "magnetic_order": "none"}, "notes_on_the_results": {"notes": ["By Löwdin's projections in the DFT code, Pt1's d orbitals hold 9.07 electrons, and dxy + dx²−y² − (dxz + dyz)/2 − dz² is +0.12, with z along the axis of Vzz; Pt2's d orbitals hold 8.88 electrons, and dxy + dx²−y² − (dxz + dyz)/2 − dz² is +0.14, with z along the axis of Vzz. These counts move charge from anions to cations, so they compare only between sites with like neighbours, and to about 0.03 electron. A positive imbalance makes Vzz more positive, but uneven p orbitals, which aren't counted, often outweigh it.", "The gradient at Pt1 and Pt2 is what is left of large parts that cancel.", "At La1, La2 and B, a coarser mesh of k-points may change the gradient by up to a quarter, or by 0.04 × 10²¹ V/m² where it is small.", "We haven't compared a gradient at Pt1 and Pt2 with measurement, so the known error doesn't cover it."]}, "run_times": {"this_property": ["r²SCAN single point with electric field gradients (12 atoms, 1,296 k-points): 94 s on 4 vCPUs (Intel Xeon).", "r²SCAN single point with electric field gradients on a coarser k-mesh as a check (12 atoms, 567 k-points): 43 s on 4 vCPUs (Intel Xeon).", "r²SCAN single point (12 atoms, 567 k-points): 26 s on 4 vCPUs (AMD EPYC).", "Together these used 11 vCPU-minutes."]}}